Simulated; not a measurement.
{"formula": "TaRu", "space_group": "Pm-3m", "property": "phonon-limited electrical resistivity", "method": {"name": "An attempt at harmonic phonons and their coupling to the electrons by linear response in r²SCAN, without spin–orbit coupling", "program": "dft", "known_error": "In our tests, several metals that have been made had an imaginary phonon in PBEsol, and of the 48 that didn't, three had one in r²SCAN."}, "notes": ["The run wasn't on the structure given, but on the one to which it relaxes again in r²SCAN without moments.", "The remaining notes are on the crystal's structure and ground state.", "A real form can lie above another if it is made at high pressure or temperature. DFT can also misrank two forms, as r²SCAN puts rutile above anatase, and hcp Co above bcc.", "The magnetic orders were compared without spin–orbit coupling, which is strong on Ru, and can change which is lowest.", "r²SCAN can give a metal moments that are too large, or that the real one lacks, and can choose the wrong order."], "caution": "The crystal's structure or ground state is in some doubt; see the notes after the results.", "structure": {"cell": {"a": 3.16}, "sites": [["Ta", "1a", 0, 0, 0], ["Ru", "1b", 0.5, 0.5, 0.5]], "relaxed_in": "r²SCAN", "starting_structure": "a calculated one from the Materials Project"}, "values": {"resistivity_300K_microohm_cm": null}, "ground_state": {"method": "r²SCAN", "program": "dft", "energy_above_hull_meV_per_atom": 98, "magnetic_order": "ferromagnetic"}, "notes_on_the_results": {"notes": ["No value is given. The ground state has moments, which a run in PBEsol didn't keep, and this calculation is of the crystal without them.", "In r²SCAN it has an imaginary harmonic phonon, of 13.8i meV at q = (0.5, 0.17, 0.17) in the reciprocal axes of the cell that is given. The crystal may distort, or be held by its atoms' own motion, or the functional may be wrong. In that phonon, Ru has 90% of the atoms' mean square displacement and Ta 10%. Of the mean square motion between Ru and its nearest neighbours (Ta), 21% is along the bonds and the rest across them.", "The remaining notes are on the crystal's structure and ground state.", "The crystal lies 98 meV per atom above another structure of this formula, one from our own calculations in space group P2/m."]}, "run_times": {"this_property": ["r²SCAN single point (2 atoms, 7×7×7 k-mesh): 5 s on 4 vCPUs (Intel Xeon).", "r²SCAN relaxation, 2 runs (2 atoms): 12 s (2,916 k-points, 5 steps) and 14 s (6,912 k-points, 4 steps) on 4 vCPUs (Intel Xeon).", "r²SCAN DFPT electron–phonon coupling with its ground state, Boltzmann resistivity and Eliashberg equations, stopped early after an imaginary phonon (2 atoms, 1,458 k-points, 54-point q-mesh): 19 s on 16 vCPUs (AMD EPYC).", "Together these used 7.1 vCPU-minutes."]}}